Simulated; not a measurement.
{"formula": "Sr2Pd3Sb", "space_group": "R-3m", "property": "relaxed structure and formation energy", "method": {"name": "r²SCAN", "program": "dft", "known_error": "On alloys and other crystals with few anions or none in our tests, it missed measured formation enthalpies by 0.05 eV per atom and volumes by 1.5% on average. Its competing phases and elements may have used any of our builds. Put on one zero, their energies agreed within 0.13 meV per atom in nine of ten, but about one magnetic run in fifty ended in another state."}, "notes": ["A learned potential took the relaxation's first steps, and DFT finished it. No distortion of lower symmetry was looked for, except any that an order of spins or orbitals brings, so the crystal may be unstable against one.", "The values with spin–orbit coupling rest on a further run, with no atom moved. All the others leave it out.", "The hull is built from a list of measured and predicted phases of these elements, in the same method. Most of those were relaxed by a learned potential and then loosely by DFT, which in a few left the potential's cell as it was.", "In our tests the cohesive energies of 22 transition metals missed by 0.4 eV per atom on average, and a compound carries its elements' errors in proportion.", "The states at the Fermi level are averaged over about 0.1 eV.", "The formation energy is relative to fcc Sr (ferromagnetic in r²SCAN, unlike the real metal; the moments lower that metal by about 8 meV per Sr atom), fcc Pd (ferromagnetic in r²SCAN, unlike the real metal; the moments lower that metal by about 10 meV per Pd atom) and rhombohedral Sb.", "Our list of phases has no other structure of this formula, so none was compared."], "values": {"formation_energy_eV_per_atom": -0.763, "energy_above_hull_meV_per_atom": 74, "cohesive_energy_eV_per_atom": 3.84, "band_gap_eV": 0.0, "states_at_fermi_level_per_eV_per_atom": 0.37, "unenhanced_sommerfeld_coefficient_mJ_per_K2_per_mol_of_atoms": 0.87, "density_g_per_cm3": 7.78, "volume_Å3_per_atom": 21.91, "magnetic_order": "none", "formation_energy_with_spin_orbit_eV_per_atom": -0.757, "band_gap_with_spin_orbit_eV": 0.0, "states_at_fermi_level_with_spin_orbit_per_eV_per_atom": 0.38, "dimensions_of_bonding": 3, "is_polar": false, "nearest_neighbours_Å": {"Pd–Sb": 2.8, "Sr–Pd": 3.27}, "neighbours": {"Sr": "9 Pd (3 at 3.27 and 6 at 3.36 Å), 4 Sr (1 at 3.33 and 3 at 3.55 Å) and 3 Sb at 3.41 Å", "Pd": "2 Sb at 2.80 Å, 4 Pd at 2.91 Å and 6 Sr (2 at 3.27 and 4 at 3.36 Å)", "Sb": "6 Pd at 2.80 Å and 6 Sr at 3.41 Å [icosahedron]"}, "lowest_mixture_of_other_formulas": [{"formula": "SrPd2", "space_group": "Fd-3m", "share_of_atoms": 0.5, "formation_energy_eV_per_atom": -0.661, "structure_is_from": "the Materials Project"}, {"formula": "SrPdSb", "space_group": "P-6m2", "share_of_atoms": 0.5, "formation_energy_eV_per_atom": -1.013, "structure_is_by_analogy": true}], "energy_above_that_mixture_meV_per_atom": 74}, "structure": {"cell": {"a": 5.828, "c": 13.408}, "sites": [["Sr", "6c", 0, 0, 0.3757], ["Pd", "9d", 0.5, 0, 0.5], ["Sb", "3a", 0, 0, 0]], "relaxed_in": "r²SCAN", "before_relaxation": {"source": "a calculated one from the Alexandria database", "space_group": "R-3m", "cell": {"a": 5.896, "c": 13.431}, "sites": [["Sr", "6c", 0, 0, 0.375], ["Pd", "9d", 0.5, 0, 0.5], ["Sb", "3a", 0, 0, 0]]}}, "notes_on_the_results": {"notes": ["No lower state came from starting with parallel spins."]}, "run_times": {"relaxation_and_ground_state": ["The learned potential PET-MAD, first guess at the structure, which DFT may not use (6 atoms): 18 s on 4 vCPUs (Intel Xeon).", "r²SCAN single point, 5 runs (6 atoms): from 7 s (7×7×7 k-mesh, light settings) to 13 s (9×9×9 k-mesh) on 4 vCPUs (AMD EPYC), summing to 54 s.", "r²SCAN relaxation (6 atoms, 7×7×7 k-mesh, 5 steps): 17 s on 4 vCPUs (AMD EPYC).", "r²SCAN single point with band energies (6 atoms, 7×7×7 k-mesh, bands at 189 k-points): 20 s on 4 vCPUs (AMD EPYC).", "r²SCAN single point with density of states (6 atoms, 175 k-points, 1,400-point k-mesh for the density of states): 16 s on 4 vCPUs (AMD EPYC).", "r²SCAN+SOC single point with density of states (6 atoms, 175 k-points, 1,400-point k-mesh for the density of states): 21 s on 16 vCPUs (AMD EPYC).", "Together these used 14 vCPU-minutes."]}}